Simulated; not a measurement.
{"formula": "SrYCu2O5", "space_group": "P4/mmm", "property": "magnetic ordering temperature, exchange couplings and magnons", "method": {"name": "r²SCAN linear response, with a classical Monte Carlo", "program": "The DFT code and UppASD 6.0.2"}, "notes": ["The spins are turned slightly, with all the electrons free to relax, and the energy is mapped on E = −Σ J e·e over pairs of unit vectors, so a positive J favours parallel spins.", "The Curie–Weiss temperature is much rougher than an ordering temperature, and can have the wrong sign where couplings compete.", "A coupling's neighbours are the number of such pairs that an atom of its first site has, on average.", "With the same couplings, quantum spins S would have mean-field and Curie–Weiss temperatures (S + 1)/S times as large as these classical ones.", "An element's sites are numbered as they come in the structure.", "The remaining notes are on the crystal's structure and ground state.", "r²SCAN can choose the wrong magnetic order, or give one to a crystal that really has none."], "caution": "Some of these results are doubtful; see the notes after them.", "structure": {"cell": {"a": 3.814, "c": 7.358}, "sites": [["Sr", "1a", 0, 0, 0], ["Y", "1b", 0, 0, 0.5], ["Cu", "2h", 0.5, 0.5, 0.2673], ["O", "1c", 0.5, 0.5, 0], ["O", "4i", 0, 0.5, 0.3064]], "relaxed_in": "r²SCAN", "starting_structure": "a calculated one from the Alexandria database"}, "values": {"neel_temperature_K": 273, "mean_field_temperature_K": 473, "curie_weiss_temperature_K": -178, "model_keeps_the_order": true, "magnon_bandwidth_meV": 424, "fastest_magnon_speed_km_per_s": 56, "mean_spins_with_what_they_induce_μB": {"Cu": 1.07}, "chief_couplings": [{"pair": "Cu–Cu", "distance_Å": 3.42, "neighbours": 1, "spins": "opposed", "J_meV": -1.2}, {"pair": "Cu–Cu", "distance_Å": 3.81, "neighbours": 4, "spins": "opposed", "J_meV": -19.5}, {"pair": "Cu–Cu", "distance_Å": 3.93, "neighbours": 1, "spins": "parallel", "J_meV": 49.0}, {"pair": "Cu–Cu", "distance_Å": 5.39, "neighbours": 4, "spins": "parallel", "J_meV": 4.1}, {"pair": "Cu–Cu", "distance_Å": 5.48, "neighbours": 4, "spins": "opposed", "J_meV": 2.0}, {"pair": "Cu–Cu", "distance_Å": 7.63, "neighbours": 4, "spins": "parallel", "J_meV": -8.8}, {"pair": "Cu–Cu", "distance_Å": 8.53, "neighbours": 8, "spins": "opposed", "J_meV": -1.4}, {"pair": "Cu–Cu", "distance_Å": 10.79, "neighbours": 4, "spins": "parallel", "J_meV": 2.9}, {"pair": "Cu–Cu", "distance_Å": 10.79, "neighbours": 1, "spins": "parallel", "J_meV": -0.1}]}, "ground_state": {"method": "r²SCAN", "program": "dft", "energy_above_hull_meV_per_atom": 43, "magnetic_order": "antiferromagnetic"}, "notes_on_the_results": {"notes": ["In this calculation it is an insulator, with a gap of 0.27 eV. That is judged on a k-mesh, between whose points so narrow a gap may close. The moment on O1 (0.27 μB) counts as induced, and not as a spin. Induced moments are by Hirshfeld's partitioning.", "All of one atom's couplings add up to: Cu +122 meV. In such a sum each counts as positive where it favours this order. The model fades them out between 7 and 14 Å, and each sum is of the faded ones, though the chief couplings are given whole. In the model, parallel spins lie 84 meV per spin above this order, with the structure held.", "In the model this order is stable against every small turn, so no spiral, canting or other order lies lower.", "Couplings that oppose this order cancel 30% of those that favour it. The Monte Carlo's figure is sensitive to errors in that share.", "The magnons are from linear spin-wave theory without anisotropy. The highest magnons lie above this calculation's gap of about 0.27 eV, though the theory assumes that they lie far below the electrons' own excitations. So their bandwidth may be far too high.", "The response is on a k-mesh of 147 points, with a smearing of 0.05 eV.", "On Cu, r²SCAN's magnons are probably too high, as Sr₂CuO₂Cl₂'s are by nearly half.", "The remaining notes are on the crystal's structure and ground state.", "The Cu ions lie on a symmetry axis and, by a rough count from the net moment, may have their d level partly filled, and no run started from a Jahn–Teller distortion that alternates from ion to ion. So r²SCAN could have missed a gap that needs such a distortion, or an order of the orbitals or charges.", "Without a U, the gap in r²SCAN of a compound with moments on an open d shell can be several times too narrow."]}, "run_times": {"this_property": ["r²SCAN single point (18 atoms, 75 k-points, spin-polarised, light settings): 13 s on 4 vCPUs (Intel Xeon).", "r²SCAN single point with exchange couplings (18 atoms, 147 k-points, spin-polarised): 4.6 min on 16 vCPUs (Intel Xeon).", "UppASD, classical Heisenberg Monte Carlo temperature scan with the model's ground state and spin waves (4 spins and 420 couplings per cell, supercells of some thousands of spins): 2.2 min on 2 vCPUs (AMD EPYC).", "Together these used 79 vCPU-minutes."]}}